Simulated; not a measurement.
{"formula": "Fe4Al13", "space_group": "C2/m", "property": "core-level shift in X-ray photoemission", "of": {"line": "Fe 2p", "reference": "LaFePO, in space group 129"}, "method": {"name": "r²SCAN without spin–orbit coupling, with a core electron lifted to the Fermi level on one atom in a supercell of 102 atoms, and the valence electrons relaxed (ΔSCF). Our own script subtracts the reference crystal's result", "program": "VASP 6.6.1", "known_error": "Our only tests on magnets were ten lines of Fe, Co, Ni, NiO, Co₃Sn₂S₂, CuBi₂O₄ and VN (to which r²SCAN gives moments), of which divalent Cu's lay 1.5 eV below the measured one, and the others from 0.7 below to 0.4 above, while in ionic oxides without moments most lines were about 1 eV too high."}, "notes": ["The sites of Fe are numbered as the structure lists them, and a value without a site is the mean over its atoms.", "A positive shift is a higher binding energy than the reference's. The initial-state part is from the level's depth in the ground state, and the screening part is positive where the hole is screened less well than in the reference. Satellites, vibrations and surfaces are left out.", "The level's depth is from the crystal's own cell, and the screening part from two runs of the supercell with the same settings, with the hole and without. There the hole's atom is a species of its own, and the others may have softer PAW files.", "The reference was calculated at its structure as relaxed in r²SCAN.", "The remaining notes are on the crystal's structure and ground state.", "r²SCAN can give a metal moments that are too large, or that the real one lacks, and can choose the wrong order."], "caution": "The crystal's structure or ground state is in some doubt; see the notes after the results.", "structure": {"cell": {"a": 15.318, "b": 8, "c": 12.318, "beta": 107.78}, "sites": [["Fe", "4i", 0.0967, 0, 0.5144], ["Fe", "4i", 0.098, 0, 0.8764], ["Fe", "4i", 0.4091, 0, 0.512], ["Fe", "4i", 0.4153, 0, 0.118], ["Fe", "8j", 0.1805, 0.2942, 0.2233], ["Al", "2a", 0, 0, 0], ["Al", "4h", 0, 0.251, 0.5], ["Al", "4i", 0.0207, 0, 0.671], ["Al", "4i", 0.1743, 0, 0.2186], ["Al", "4i", 0.1945, 0, 0.7287], ["Al", "4i", 0.2599, 0, 0.5441], ["Al", "4i", 0.2629, 0, 0.9637], ["Al", "4i", 0.415, 0, 0.7135], ["Al", "4i", 0.4259, 0, 0.9202], ["Al", "4i", 0.4338, 0, 0.3265], ["Al", "8j", 0.0072, 0.2342, 0.1688], ["Al", "8j", 0.1318, 0.2134, 0.3907], ["Al", "8j", 0.1376, 0.2185, 0.0225], ["Al", "8j", 0.1779, 0.2794, 0.8352], ["Al", "8j", 0.1854, 0.2828, 0.6113]], "relaxed_in": "r²SCAN", "starting_structure": "a calculated one from the Materials Project"}, "values": {"binding_energy_from_the_fermi_level_eV": 706.8, "binding_energy_shift_eV": 0.0, "initial_state_part_eV": -0.07, "screening_part_eV": 0.07, "binding_energy_from_the_fermi_level_by_site_eV": {"Fe1": 706.75, "Fe2": 706.78, "Fe3": 706.78, "Fe4": 706.71, "Fe5": 706.89}, "binding_energy_shift_by_site_eV": {"Fe1": -0.05, "Fe2": -0.02, "Fe3": -0.02, "Fe4": -0.09, "Fe5": 0.09}, "initial_state_part_by_site_eV": {"Fe1": -0.05, "Fe2": -0.14, "Fe3": -0.04, "Fe4": -0.17, "Fe5": 0.0}, "screening_part_by_site_eV": {"Fe1": -0.01, "Fe2": 0.12, "Fe3": 0.02, "Fe4": 0.08, "Fe5": 0.09}, "counted_from": "the Fermi level", "reference_counted_from": "the Fermi level"}, "ground_state": {"method": "r²SCAN", "program": "our DFT code", "energy_above_hull_meV_per_atom": 0, "magnetic_order": "antiferromagnetic", "kind_of_order_is_decided_in_this_method": false}, "notes_on_the_results": {"notes": ["The spins were started in the crystal's antiferromagnetic order. The reference, LaFePO, is calculated with no moments allowed, so any shift includes what the moments themselves do. The calculated moment on Fe, if it is real, would split the line into a multiplet. That is left out, since the level is averaged over both spins, so a spectrum's tallest peak may lie elsewhere. The hole changes its atom's valence moment from 1.0 to 0.1 μB at Fe1, from 0.9 to 0.2 μB at Fe3 and from 0.5 to 0.1 μB at Fe4. A real line then has satellites, and this is the energy of its best screened part. With the hole, the moments of other atoms changed markedly, which they may have no time to do in photoemission, so the energy may be too low.", "The remaining notes are on the crystal's structure and ground state.", "The magnetic order is undecided, since the lowest states are too close to rank with confidence."]}, "run_times": {"this_property": ["VASP, r²SCAN ground state with its core levels (102 atoms, 80 k-points, spin-polarised): 5.5 h on 32 vCPUs (Intel Xeon).", "VASP, r²SCAN ground state with its core levels (8 atoms, 648 k-points): 13 min on 16 vCPUs (AMD EPYC).", "VASP, r²SCAN ΔSCF core-level binding energy from a ground state and a core-hole run, 6 runs: from 44 min to 2.3 h (both of those: 102 atoms, 15 k-points, spin-polarised) on 16 vCPUs, summing to 8.1 h.", "Together these used 309 vCPU-hours.", "Its runs, timed or not, include those on its reference."]}}